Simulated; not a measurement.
{"formula": "Pb", "space_group": "Fm-3m", "property": "relaxed structure and ground state", "method": {"name": "optB86b-vdW", "program": "VASP 6.6.1", "in_general": "The crystal is relaxed with density functional theory in VASP, a plane-wave PAW code, using optB86b-vdW, a nonlocal van der Waals functional, with spin. DFT starts from a learned potential's guess (PET-MAD or PET-OMat) where that lies near the starting structure, and from the starting structure too where the guess goes far. A few collinear magnetic orders are tried wherever a moment survives, and the relaxation keeps the starting symmetry unless such an order lowers it. All this is at 0 K, for perfectly ordered crystals, without zero-point energy, spin–orbit coupling or a Hubbard U. VASP gives the energies, forces and stresses, and our own optimiser moves the atoms and the cell, with the stress corrected for the finite cutoff."}, "structure": {"cell": {"a": 4.979}, "sites": [["Pb", "4a", 0, 0, 0]], "relaxed_in": "optB86b-vdW", "starting_structure": "a measured one from the Crystallography Open Database", "before_relaxation": {"space_group": "Fm-3m", "cell": {"a": 4.95}, "sites": [["Pb", "4a", 0, 0, 0]]}}, "values": {"volume_Å3_per_atom": 30.86, "density_g_per_cm3": 11.15, "formation_energy_eV_per_atom": 0.0, "band_gap_eV": 0.0, "magnetic_order": "none"}, "measured": ["Measured at an unlisted temperature: a = 4.950 Å (Bouad et al., Journal of Solid State Chemistry 173, 189, 2003; COD 1531228). The relaxed volume is 1.8% larger."], "notes_on_the_results": {"notes": ["Relaxed Pb: space group Fm-3m, 1 atom in the primitive cell, 30.86 Å³ per atom, 11.15 g/cm³", "Neighbours: Pb has 12 Pb at 3.52 Å [cuboctahedron].", "Formation energy: 0.000 eV per atom, from fcc Pb (space group Fm-3m).", "Magnetism: no moments survive from a start with parallel spins.", "Band gap (optB86b-vdW): none, so it is a metal. The density of states at the Fermi level, averaged over about 0.1 eV, is 0.50 per eV per atom."]}, "run_times": {"this_calculation": ["VASP, optB86b-vdW single point (1 atom, 5×5×5 k-mesh, spin-polarised, light settings): 17 s on 16 vCPUs (AMD EPYC).", "The learned potential PET-OMat, finite-difference Hessian to precondition DFT's relaxation, 2 runs (1 atom): 9 to 11 s each on 4 vCPUs (AMD EPYC).", "VASP, optB86b-vdW relaxation, 2 runs (1 atom): 38 s (15×15×15 k-mesh, 3 steps) and 39 s (11×11×11 k-mesh, 4 steps) on 16 vCPUs.", "VASP, optB86b-vdW single point with band energies (1 atom, 11×11×11 k-mesh, bands at 132 k-points): 21 s on 16 vCPUs (AMD EPYC).", "Together these used 32 vCPU-minutes."]}}